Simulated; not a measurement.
{"formula": "CsLiSO4", "space_group": "Pnma", "property": "relaxed structure and ground state", "method": {"name": "LDA", "program": "dft", "in_general": "The crystal is relaxed with density functional theory in a plane-wave PAW code, using LDA, the local density approximation, with spin. DFT starts from a learned potential's guess (PET-MAD or PET-OMat) where that lies near the starting structure, and from the starting structure too where the guess goes far. A few collinear magnetic orders are tried wherever a moment survives, and the relaxation keeps the starting symmetry unless such an order lowers it. All this is at 0 K, for perfectly ordered crystals, without zero-point energy, spin–orbit coupling, a Hubbard U or long-range dispersion forces.", "caveats": ["Its PAW files were made for PBE, and in tests two programs' LDA formation energies typically differed by 0.01 eV per atom, and by 0.02 in oxides."]}, "values": {"volume_Å3_per_atom": 14.92, "density_g_per_cm3": 3.75, "formation_energy_eV_per_atom": -2.212, "band_gap_eV": 5.48, "least_direct_gap_eV": 5.48, "magnetic_order": "none"}, "structure": {"cell": {"a": 8.323, "b": 5.34, "c": 9.402}, "sites": [["Cs", "4c", 0.0044, 0.25, 0.2207], ["Li", "4c", 0.317, 0.25, 0.9173], ["S", "4c", 0.2147, 0.25, 0.5773], ["O", "4c", 0.0384, 0.25, 0.5718], ["O", "4c", 0.2692, 0.25, 0.7264], ["O", "8d", 0.2212, 0.525, 0.0049]], "relaxed_in": "LDA", "starting_structure": "a measured one from the Crystallography Open Database", "before_relaxation": {"space_group": "Pnma", "cell": {"a": 8.82, "b": 5.456, "c": 9.456}, "sites": [["Cs", "4c", 0.0015, 0.25, 0.2157], ["Li", "4c", 0.331, 0.25, 0.916], ["S", "4c", 0.204, 0.25, 0.5831], ["O", "4c", 0.0412, 0.25, 0.594], ["O", "4c", 0.2632, 0.25, 0.726], ["O", "8d", 0.2391, 0.5325, 0.0101]]}}, "measured": ["Measured at an unlisted temperature: a = 8.820 Å, b = 5.456 Å and c = 9.456 Å (Doklady Akademii Nauk SSSR 247, 1384, 1979; COD 1530212). The relaxed volume is 8.2% smaller. In the measured cell, the relaxed fractional coordinates put every atom within 0.22 Å of its measured place."], "notes_on_the_results": {"notes": ["Relaxed CsLiSO₄: space group Pnma, 28 atoms in the primitive cell, 14.92 Å³ per atom, 3.75 g/cm³", "Neighbours: Cs has 11 O at 3.08 to 3.54 Å [4 more O at 3.71 to 3.79 Å]. Li has 4 O (1 at 1.84, 1 at 1.85 and 2 at 1.86 Å) [LiO₄ tetrahedron, angles 104 to 114°]. S has 4 O (2 at 1.47 and 2 at 1.48 Å). O1 has 1 S at 1.47 Å, 1 Li at 1.85 Å and 3 Cs (1 at 3.31 and 2 at 3.33 Å). O2 has 1 S at 1.47 Å, 1 Li at 1.84 Å and 4 Cs (2 at 3.27 and 2 at 3.54 Å). O3 has 1 S at 1.48 Å, 1 Li at 1.86 Å and 2 Cs at 3.08 and 3.09 Å. The shortest Cs–Li distance is 3.57 Å and Cs–S 3.70 Å.", "DFT ends in this structure both from the starting structure and from a learned potential's guess.", "Formation energy: −2.212 eV per atom, from bcc Cs (space group Im-3m), bcc Li (space group Im-3m), orthorhombic S₈ (space group Fddd) and O₂ molecules.", "Magnetism: no moments survive from a start with parallel spins.", "Band gap (LDA): 5.48 eV, direct, at Γ."]}, "run_times": {"this_calculation": ["The learned potential PET-MAD, first guess at the structure, which DFT may not use (28 atoms): 19 s on 4 vCPUs (Intel Xeon).", "LDA single point, 3 runs (28 atoms): from 10 s (90 k-points) to 18 s (24 k-points, spin-polarised) on 4 vCPUs (AMD EPYC), summing to 45 s.", "LDA relaxation, 2 runs (28 atoms, 8 steps): 45 s (16 k-points) and 1.7 min (24 k-points) on 4 vCPUs.", "LDA single point with band energies (28 atoms, 24 k-points, bands at 54 k-points): 10 s on 16 vCPUs (AMD EPYC).", "LDA single point with band energies (28 atoms, 24 k-points, bands at 4 k-points): 7 s on 4 vCPUs (AMD EPYC).", "Together these used 17 vCPU-minutes."]}}